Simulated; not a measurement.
{"formula": "Cd3PCl3", "space_group": "P-3m1", "property": "effective masses", "method": {"name": "r²SCAN+rVV10 without spin–orbit coupling or phonons, as the bare bands' conductivity masses, averaged over each edge's carriers at 300 K", "program": "The DFT code and BoltzTraP2 26.3.1", "known_error": "We have no test on bands as narrow as its holes', whose masses depend strongly on the functional, and whose real carriers often hop as small polarons, while in our tests the electrons' masses of 12 semiconductors were 8% off HSE06's."}, "notes": ["A carrier's mass is the harmonic mean over directions.", "The distance to the next band is the least at one k-point, among the states within 0.1 eV of the edge.", "Values are capped at 50 mₑ. A heavier mass is only rough, and the interpolation's noise can make it far too light.", "Coordinates of k are in the reciprocal axes of the conventional cell.", "The remaining notes are on the crystal's structure and ground state.", "The gap in r²SCAN+rVV10 is typically 20 to 30% too narrow, by our tests."], "caution": "Some of these results are doubtful; see the notes after them.", "values": {"electron_mass_mₑ": 0.28, "electron_masses_by_direction_mₑ": {"in the ab plane": 0.27, "along c": 0.3}, "electron_density_of_states_mass_mₑ": 0.28, "effective_density_of_conduction_states_at_300_K_per_cm3": 3.7e+18, "conduction_bottom_at": "Γ", "distance_to_the_next_conduction_band_eV": 1.34, "hole_mass_mₑ": 22, "hole_masses_by_direction_mₑ": {"in the ab plane": 16, "along c": "over 50"}, "hole_density_of_states_mass_mₑ": 21, "effective_density_of_valence_states_at_300_K_per_cm3": 2.5e+21, "valence_top_at": "near k = (0.44, 0, 0.36)", "distance_to_the_next_valence_band_eV": 0.0}, "structure": {"cell": {"a": 7.633, "c": 7.101}, "sites": [["Cd", "1a", 0, 0, 0], ["Cd", "2d", "1/3", "2/3", 0.0073], ["Cd", "3f", 0.5, 0, 0.5], ["P", "2d", "1/3", "2/3", 0.3519], ["Cl", "6i", 0.1695, 0.8305, 0.8026]], "relaxed_in": "r²SCAN+rVV10", "starting_structure": "a calculated one from the Materials Project"}, "ground_state": {"method": "r²SCAN+rVV10", "program": "dft", "energy_above_hull_meV_per_atom": 4, "magnetic_order": "none"}, "notes_on_the_results": {"notes": ["Holes, whose edge lies at a point near k = (0.44, 0, 0.36): 16.5 mₑ in the ab plane and 74 along c, with a harmonic mean of 22.3. Their density-of-states mass, with all bands and valleys, is 21.2 mₑ. At the edge's own wavevector, the next band lies 0.22 eV lower. Among the states within 0.1 eV of the edge, that vertical distance falls to zero.", "HSE06 puts the valence top at L, so the holes' masses may differ from these."]}, "run_times": {"this_property": ["r²SCAN+rVV10 single point with band energies, 6 runs (14 atoms, 36 k-points): from 7 s (bands at 27 k-points) to 21 s (bands at 320 k-points) on 16 vCPUs (AMD EPYC), summing to 81 s.", "r²SCAN+rVV10 single point with band energies (14 atoms, 36 k-points, bands at 1 k-point): 13 s on 4 vCPUs (AMD EPYC).", "BoltzTraP2, band interpolation and Boltzmann transport (14 atoms, 6 bands, 387 irreducible k-points): 13 s on 4 vCPUs (AMD EPYC).", "Together these used 23 vCPU-minutes."]}}